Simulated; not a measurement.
{"formula": "K4CaU3O12", "space_group": "Im-3m", "property": "relaxed structure and formation energy", "method": {"name": "r²SCAN", "program": "dft", "known_error": "On compounds of Pa to Cm in our tests, with or without rVV10, it missed over 50 measured formation enthalpies by 0.07 to 0.08 eV per atom and 147 volumes by 2.2% on average."}, "notes": ["The values with spin–orbit coupling rest on a further run, with no atom moved. All the others leave it out. With Pa to Cm we haven't tested the coupling's effect on the formation energy against measurement, and it can differ much between functionals and between programs.", "The hull is built from a list of measured and predicted phases of these elements, in the same method. Most of those were relaxed by a learned potential and then loosely by DFT, which in a few left the potential's cell as it was.", "In our tests the cohesive energies of Th to Cm missed by up to 1 eV per atom.", "A label such as O1 counts that element's sites, in the structure's order.", "The formation energy is relative to bcc K, fcc Ca, α-U and O₂ molecules.", "Our list of phases has no other structure of this formula, so none was compared.", "Uranium has no stable isotope, so this crystal is radioactive.", "Where empty 5f levels set the gap, that in r²SCAN can be far narrower than a hybrid functional's, and we haven't tested it against measurement.", "With spin–orbit coupling a gap in r²SCAN is usually too narrow, so it needn't be nearer the real one than the gap without."], "caution": "Some of these results are doubtful; see the notes after them.", "values": {"formation_energy_eV_per_atom": -3.06, "energy_above_hull_meV_per_atom": 0, "cohesive_energy_eV_per_atom": 5.86, "band_gap_eV": 2.4, "density_g_per_cm3": 5.75, "volume_Å3_per_atom": 15.91, "magnetic_order": "none", "formation_energy_with_spin_orbit_eV_per_atom": -3.095, "band_gap_with_spin_orbit_eV": 1.8, "dimensions_of_bonding": 3, "is_polar": false, "nearest_neighbours_Å": {"U–O": 1.95, "Ca–O": 2.35, "K–O": 3.04}, "neighbours": {"K": "12 O (6 at 3.04 and 6 at 3.05 Å) [KO₁₂ cuboctahedron]", "Ca": "6 O at 2.35 Å [CaO₆ octahedron]", "U": "6 O (2 at 1.95 and 4 at 2.15 Å) [UO₆ octahedron, uneven bonds]", "O1": "2 U at 2.15 Å (180° apart) and 4 K at 3.04 Å", "O2": "1 U at 1.95 Å, 1 Ca at 2.35 Å and 4 K at 3.05 Å"}, "shortest_distances_of_other_pairs_Å": {"K–Ca": 3.72, "K–U": 3.72}, "lowest_mixture_of_other_formulas": [{"formula": "K2UO4", "space_group": "I4/mmm", "share_of_atoms": 0.7, "formation_energy_eV_per_atom": -2.853, "structure_is_from": "the Materials Project"}, {"formula": "CaUO4", "space_group": "R-3m", "share_of_atoms": 0.3, "formation_energy_eV_per_atom": -3.479, "structure_is_from": "the Materials Project"}], "energy_above_that_mixture_meV_per_atom": -19}, "measured": ["Measured at an unlisted temperature: a = 8.575 Å (Mudher and Keskar, Materials Research Bulletin 35, 33, 2000; COD 1526634). The relaxed volume is 0.9% larger. In the measured cell, the relaxed fractional coordinates put every atom within 0.02 Å of its measured place.", "Measured: volume 15.76 Å³/atom (diffraction)."], "structure": {"cell": {"a": 8.602}, "sites": [["K", "8c", 0.25, 0.25, 0.25], ["Ca", "2a", 0, 0, 0], ["U", "6b", 0, 0.5, 0.5], ["O", "12d", 0.25, 0, 0.5], ["O", "12e", 0.2734, 0, 0]], "relaxed_in": "r²SCAN", "before_relaxation": {"source": "a measured one from the Crystallography Open Database", "space_group": "Im-3m", "cell": {"a": 8.575}, "sites": [["K", "8c", 0.25, 0.25, 0.25], ["Ca", "2a", 0, 0, 0], ["U", "6b", 0, 0.5, 0.5], ["O", "12d", 0.25, 0, 0.5], ["O", "12e", 0.275, 0, 0]]}}, "notes_on_the_results": {"notes": ["A learned potential took the relaxation's first steps, and DFT finished it. Its relaxation looked for no distortion of lower symmetry, except any that an order of spins or orbitals brings. A separate calculation of its harmonic phonons, in the same method, gave an imaginary mode. That may mean that the crystal would distort at 0 K. These values are for the structure as given.", "Through its 6 O, Ca shares corners with 6 U. Through its 6 O, U shares corners with 2 Ca and 4 U (U–O–U 180°). That count leaves out K.", "The relaxed crystal is itself among the listed phases, one from the Materials Project, and the Materials Project or the COD lists a sample in its space group.", "No moments survive from a start with parallel spins.", "Whether the band gap is direct is left open, since the calculated cell is nearly 4 copies of a smaller one, whose bands it folds together."]}, "run_times": {"relaxation_and_ground_state": ["r²SCAN single point, 3 runs (20 atoms): from 9 s (3×3×3 k-mesh) to 22 s (3×3×3 k-mesh, spin-polarised) on 4 vCPUs (AMD EPYC), summing to 51 s.", "r²SCAN relaxation (20 atoms, 3×3×3 k-mesh, 4 steps): 16 s on 4 vCPUs (AMD EPYC).", "r²SCAN single point with band energies, 2 runs (20 atoms, 3×3×3 k-mesh): 12 s (bands at 9 k-points) and 18 s (bands at 20 k-points) on 4 vCPUs (AMD EPYC).", "r²SCAN+SOC single point with band energies, 2 runs (20 atoms, 3×3×3 k-mesh): 33 s (bands at 8 k-points) and 1.9 min (with a search for the band edges over many further k-points) on 16 vCPUs (AMD EPYC).", "Together these used 45 vCPU-minutes."]}}